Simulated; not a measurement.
{"formula": "Sr2PtAu3In4", "space_group": "P-4m2", "property": "Bader charges", "method": {"name": "r²SCAN, with Bader's analysis of the density", "program": "our DFT code", "known_error": "In our tests on over 100 crystals, our DFT code's and VASP's mean charges of an element differed by 0.01 e in the median, and by about 0.3 e at most, in perchlorates, where our DFT code's match a calculation with all the electrons."}, "notes": ["Sites are numbered by element in the order of the structure's list, and are given only where an element's atoms differ by 0.05 e or more.", "A Bader charge is not an oxidation state: in a salt it's usually smaller, and in an alloy it also counts how the atoms share the space.", "Our own script averages the atoms' charges, and gives any maximum of the density on a bond between two like atoms of a non-metal or metalloid to those atoms.", "Electrons between the atoms, as in an electride, count as an atom's unless the density has a maximum there.", "The values leave out spin–orbit coupling."], "structure": {"cell": {"a": 4.719, "c": 11.083}, "sites": [["Sr", "2g", 0, 0.5, 0.2366], ["Pt", "1a", 0, 0, 0], ["Au", "1b", 0.5, 0.5, 0], ["Au", "2g", 0, 0.5, 0.6367], ["In", "1c", 0.5, 0.5, 0.5], ["In", "1d", 0, 0, 0.5], ["In", "2g", 0, 0.5, 0.8812]], "relaxed_in": "r²SCAN", "starting_structure": "a calculated one from the Alexandria database"}, "values": {"mean_charges_e": {"Sr": 1.47, "Pt": -1.13, "Au": -1.14, "In": 0.4}, "charges_of_unlike_sites_e": {"Au1": -0.91, "Au2": -1.25, "In1": 0.35, "In2": 0.35, "In3": 0.46}, "mean_basin_volumes_Å3": {"Sr": 20.4, "Pt": 27.7, "Au": 29.9, "In": 22.2}}, "ground_state": {"method": "r²SCAN", "program": "our DFT code", "energy_above_hull_meV_per_atom": 41, "magnetic_order": "none"}, "run_times": {"this_property": ["Our DFT code, r²SCAN single point with Bader charges (10 atoms, 384 k-points): 44 s on 4 vCPUs (AMD EPYC)."]}}